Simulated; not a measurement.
{"formula": "V5Mo", "space_group": "C2/m", "property": "electric field gradients and quadrupole couplings", "method": {"name": "r²SCAN", "program": "dft", "known_error": "In our tests on 74 crystals, none a known magnet or with a U, 83 quadrupole couplings lay typically 10% from the measured ones, but small ones can be far off, and in four salts with nearly degenerate d orbitals Fe's Mössbauer splittings were mostly 1.6 to 3 times too large."}, "notes": ["The gradients are for atoms at rest. Vzz is the tensor's principal value of largest size. A coupling is the size of eQVzz/h, for the isotope's tabulated quadrupole moment Q (Stone, IAEA, INDC(NDS)-0833, 2021). A site's number counts its element's sites in the structure's order.", "The gradients are those of the magnetic state, whose order, uneven filling of the orbitals or slight distortion can give a site a gradient or an asymmetry that the structure's symmetry forbids. Where it makes a site's atoms differ, the largest is given. An NQR line leaves out the hyperfine field of that order, which would split it."], "caution": "Some of these results are doubtful; see the notes after them.", "structure": {"cell": {"a": 9.078, "b": 4.224, "c": 5.341, "beta": 126.08}, "sites": [["V", "2a", 0, 0, 0], ["V", "4i", 0.3316, 0, 0.6764], ["V", "4i", 0.3352, 0, 0.1754], ["Mo", "2c", 0, 0, 0.5]], "relaxed_in": "r²SCAN", "starting_structure": "a calculated one from the Alexandria database"}, "values": {"sites": {"V1": {"Vzz_1e21_V_per_m2": -1.22, "asymmetry": 0.02, "Vzz_axis": "towards a neighbouring Mo", "isotope": "51V", "quadrupole_coupling_size_MHz": 1.53, "highest_NQR_line_MHz": 0.328}, "V2": {"Vzz_1e21_V_per_m2": -0.34, "asymmetry": 0.09, "Vzz_axis": "along its bonds to Mo and V", "isotope": "51V", "quadrupole_coupling_size_MHz": 0.43, "highest_NQR_line_MHz": 0.092}, "V3": {"Vzz_1e21_V_per_m2": 0.41, "asymmetry": 0.46, "Vzz_axis": "towards a neighbouring V", "isotope": "51V", "quadrupole_coupling_size_MHz": 0.517, "highest_NQR_line_MHz": 0.108}, "Mo": {"Vzz_1e21_V_per_m2": -4.13, "asymmetry": 0.11, "isotope": "95Mo", "quadrupole_coupling_size_MHz": 2.2, "highest_NQR_line_MHz": 0.657}}}, "ground_state": {"method": "r²SCAN", "program": "dft", "energy_above_hull_meV_per_atom": 3, "magnetic_order": "antiferromagnetic"}, "notes_on_the_results": {"notes": ["By Löwdin's projections, V1's d orbitals hold 4.01 electrons, and dxy + dx²−y² − (dxz + dyz)/2 − dz² is +0.05, with z along the axis of Vzz; V2's d orbitals hold 3.97 electrons, and dxy + dx²−y² − (dxz + dyz)/2 − dz² is −0.01, with z along the axis of Vzz; V3's d orbitals hold 3.96 electrons, and dxy + dx²−y² − (dxz + dyz)/2 − dz² is +0.06, with z along the axis of Vzz. These counts move charge from anions to cations, so they compare only between sites with like neighbours, and to about 0.03 electron. A positive imbalance makes Vzz more positive, but uneven p orbitals, which aren't counted, often outweigh it.", "At Mo, a coarser mesh of k-points may change the gradient by up to a quarter, or by 0.04 × 10²¹ V/m² where it is small.", "The remaining notes are on the crystal's structure and ground state.", "DFT often gives a metal weak moments that the real one lacks, so this one's may not be real."]}, "run_times": {"this_property": ["r²SCAN single point with electric field gradients, 2 runs (6 atoms, spin-polarised): 74 s (2,304 k-points) and 2.6 min (4,800 k-points) on 16 vCPUs (AMD EPYC).", "r²SCAN single point (6 atoms, 1,152 k-points, spin-polarised): 71 s on 16 vCPUs (AMD EPYC).", "Together these used 80 vCPU-minutes."]}}